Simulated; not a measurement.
{"formula": "HfNbN", "space_group": "P4/nmm", "property": "relaxed structure and formation energy", "method": {"name": "r²SCAN", "program": "dft", "known_error": "On compounds other than oxides and halides in our tests, it missed measured formation enthalpies by 0.06 eV per atom and volumes by 1.6% on average. Its competing phases and elements may have used any of our builds. Put on one zero, their energies agreed within 0.13 meV per atom in nine of ten, but about one magnetic run in fifty ended in another state."}, "notes": ["A learned potential took the relaxation's first steps, and DFT finished it. No distortion of lower symmetry was looked for, except any that an order of spins or orbitals brings, so the crystal may be unstable against one.", "The values with spin–orbit coupling rest on a further run, with no atom moved. All the others leave it out.", "The hull is built from a list of measured and predicted phases of these elements, in the same method. Most of those were relaxed by a learned potential and then loosely by DFT, which in a few left the potential's cell as it was.", "In our tests the cohesive energies of 22 transition metals missed by 0.4 eV per atom on average, and a compound carries its elements' errors in proportion.", "The states at the Fermi level are averaged over about 0.1 eV.", "The formation energy is relative to hcp Hf, bcc Nb and N₂ molecules.", "Our list of phases has no other structure of this formula, so none was compared."], "structure": {"origin_choice": 2, "cell": {"a": 3.285, "c": 7.812}, "sites": [["Hf", "2c", 0.25, 0.25, 0.149], ["Nb", "2c", 0.25, 0.25, 0.5852], ["N", "2c", 0.25, 0.25, 0.8688]], "relaxed_in": "r²SCAN", "before_relaxation": {"source": "a calculated one from the Alexandria database", "space_group": "P4/nmm", "origin_choice": 2, "cell": {"a": 3.295, "c": 7.885}, "sites": [["Hf", "2c", 0.25, 0.25, 0.1446], ["Nb", "2c", 0.25, 0.25, 0.5873], ["N", "2c", 0.25, 0.25, 0.8672]]}}, "values": {"formation_energy_eV_per_atom": -1.233, "energy_above_hull_meV_per_atom": 45, "cohesive_energy_eV_per_atom": 7.09, "band_gap_eV": 0.0, "states_at_fermi_level_per_eV_per_atom": 0.49, "unenhanced_sommerfeld_coefficient_mJ_per_K2_per_mol_of_atoms": 1.14, "density_g_per_cm3": 11.24, "volume_Å3_per_atom": 14.05, "magnetic_order": "none", "formation_energy_with_spin_orbit_eV_per_atom": -1.23, "band_gap_with_spin_orbit_eV": 0.0, "states_at_fermi_level_with_spin_orbit_per_eV_per_atom": 0.48, "dimensions_of_bonding": 3, "is_polar": false, "nearest_neighbours_Å": {"Hf–N": 2.19, "Nb–N": 2.21}, "neighbours": {"Hf": "5 N (1 at 2.19 and 4 at 2.33 Å), 5 Nb (4 at 3.12 and 1 at 3.41 Å) and 8 Hf at 3.29 Å", "Nb": "1 N at 2.21 Å, 8 Nb (4 at 2.68 and 4 at 3.29 Å) and 5 Hf (4 at 3.12 and 1 at 3.41 Å)", "N": "5 Hf (1 at 2.19 and 4 at 2.33 Å) and 1 Nb at 2.21 Å [NHf₅Nb octahedron, angles 87 to 93°]"}, "lowest_mixture_of_other_formulas": [{"formula": "HfN", "space_group": "P6_3/mmc", "share_of_atoms": 0.667, "formation_energy_eV_per_atom": -1.918, "structure_is_from": "OQMD"}, {"formula": "Nb", "share_of_atoms": 0.333}], "energy_above_that_mixture_meV_per_atom": 45}, "notes_on_the_results": {"notes": ["Through its 5 N, Hf shares edges with 8 Hf, and corners with 4 Hf (Hf–N–Hf 173°). That count leaves out Nb.", "The HfN in the mixture lies 39 meV per atom below a measured form, which is in space group Fm-3m (COD 1539063).", "No lower state came from starting with parallel or opposed spins. The first, coarse run had moments, which died in the relaxation."]}, "run_times": {"relaxation_and_ground_state": ["The learned potential PET-MAD, first guess at the structure, which DFT may not use (6 atoms): 10 s on 4 vCPUs (AMD EPYC).", "r²SCAN single point, 11 runs: from 4 s (6 atoms, 384 k-points, light settings) to 25 s (12 atoms, 192 k-points, spin-polarised, light settings) on 4 vCPUs (AMD EPYC), summing to 2.4 min.", "r²SCAN single point (12 atoms, 192 k-points, spin-polarised, light settings): 11 s on 16 vCPUs (Intel Xeon).", "r²SCAN relaxation, 3 runs (6 atoms): from 8 s (432 k-points, spin-polarised, 7 steps) to 11 s (432 k-points, spin-polarised, 8 steps) on 16 vCPUs (AMD EPYC), summing to 27 s.", "r²SCAN single point with band energies (6 atoms, 576 k-points, bands at 228 k-points): 16 s on 4 vCPUs (AMD EPYC).", "r²SCAN single point with density of states (6 atoms, 324 k-points, 2,592-point k-mesh for the density of states): 12 s on 4 vCPUs (AMD EPYC).", "r²SCAN+SOC single point with density of states (6 atoms, 324 k-points, 2,592-point k-mesh for the density of states): 19 s on 16 vCPUs (Intel Xeon).", "Together these used 27 vCPU-minutes."]}}